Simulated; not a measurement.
{"formula": "NaTlTcCl6", "space_group": "P-31c", "property": "Bader charges", "method": {"name": "r²SCAN+rVV10, with Bader's analysis of the density", "program": "our DFT code", "known_error": "In our tests on over 100 crystals, our DFT code's and VASP's mean charges of an element differed by 0.01 e in the median, and by about 0.3 e at most, in perchlorates, where our DFT code's match a calculation with all the electrons."}, "notes": ["A Bader charge is not an oxidation state: in a salt it's usually smaller, and in an alloy it also counts how the atoms share the space.", "Our own script averages the atoms' charges, and gives any maximum of the density on a bond between two like atoms of a non-metal or metalloid to those atoms.", "The values leave out spin–orbit coupling.", "The remaining notes are on the crystal's structure and ground state.", "Without a U, the gap in r²SCAN+rVV10 of a compound with moments on an open d shell can be several times too narrow.", "r²SCAN+rVV10 can choose the wrong magnetic order, or give one to a crystal that really has none."], "values": {"mean_charges_e": {"Na": 0.88, "Tl": 0.8, "Tc": 1.73, "Cl": -0.57}, "mean_basin_volumes_Å3": {"Na": 9.2, "Tl": 31.8, "Tc": 12.4, "Cl": 32.5}}, "structure": {"cell": {"a": 6.816, "c": 12.665}, "sites": [["Na", "2c", "1/3", "2/3", 0.25], ["Tl", "2b", 0, 0, 0], ["Tc", "2d", "2/3", "1/3", 0.25], ["Cl", "12i", 0.0437, 0.393, 0.6412]], "relaxed_in": "r²SCAN+rVV10", "starting_structure": "a calculated one from the Alexandria database"}, "ground_state": {"method": "r²SCAN+rVV10", "program": "our DFT code", "energy_above_hull_meV_per_atom": 63, "magnetic_order": "antiferromagnetic"}, "notes_on_the_results": {"notes": ["The basins leave out 3% of the cell, where the density is under 0.001 electrons per bohr³."]}, "run_times": {"this_property": ["Our DFT code, r²SCAN+rVV10 single point with Bader charges (36 atoms, 54 k-points, spin-polarised): 95 s on 16 vCPUs (Intel Xeon)."]}}